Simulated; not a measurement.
{"formula": "SrSnO3", "space_group": "Pnma", "property": "point defect", "of": {"defect": "Sr vacancy"}, "method": {"name": "HSE06 supercell at one k-point, with the atoms held where r²SCAN left them after a search in PBEsol, and corrected for its size", "program": "VASP 6.6.1, with our DFT code for the band gap and the permittivities, and pydefect 0.10.1 for the correction", "known_error": "This sort of defect wasn't checked systematically, but donors' levels deeper than 0.1 eV were 0.3 eV from measured ones on average, and anion vacancies' 0.5 eV; it binds localised holes less deeply than our study in r²SCAN, by up to 2 eV in the widest gaps."}, "notes": ["Charges from +4 to −2 were calculated, in a supercell of 80 atoms whose images lie 11.4 Å apart. There, at one mean-value k-point, away from Γ, VASP relaxed 52 defect structures with PBEsol, and then, with r²SCAN, the best at each charge that the defect held. A relaxation stops, often at its first step in the second functional, once it is predicted to gain under 4 meV more in the first or 8 meV in the second, and that gain is counted. One that runs out of steps may have up to 50 meV left. The size correction (after Kumagai and Oba) uses a static permittivity of 14.5 to 17.0 by axis.", "At a charge of 0 or above, the vacancy's holes can bond the anions around it in many ways. So further starting structures brought those anions together, or moved one towards the empty site. The most promising new structures, if any, were also relaxed in r²SCAN, and count where it finds them clearly lower. A still lower one isn't ruled out.", "Each charge's spin was chosen at a k-point that splits degenerate levels, and in PBEsol unless another came close there, so a higher one may be the true one. Only the nearest neighbours are listed, so longer bonds may be left out.", "The remaining notes are on the crystal's structure and ground state.", "The gap in r²SCAN is typically 20 to 30% too narrow, by our tests."], "caution": "Some of these results are doubtful; see the notes after them.", "structure": {"cell": {"a": 5.73, "b": 8.087, "c": 5.721}, "sites": [["Sr", "4c", 0.0268, 0.25, 0.4944], ["Sn", "4a", 0, 0, 0], ["O", "4c", 0.4865, 0.25, 0.5673], ["O", "8d", 0.2178, 0.5354, 0.7174]], "relaxed_in": "r²SCAN", "starting_structure": "a measured one from the Crystallography Open Database"}, "values": {"host_band_gap_eV": 3.53, "stable_charges": null, "transition_levels": [{"charges": "+2/+1", "above_valence_band_eV": 0.62, "below_conduction_band_eV": 2.91}, {"charges": "+1/-1", "above_valence_band_eV": null, "below_conduction_band_eV": null}, {"charges": "-1/-2", "above_valence_band_eV": 0.95, "below_conduction_band_eV": 2.59}]}, "ground_state": {"method": "r²SCAN", "program": "our DFT code", "energy_above_hull_meV_per_atom": 0, "magnetic_order": "none"}, "notes_on_the_results": {"notes": ["VASP then ran HSE06 on five of the defect's structures and on the perfect cell, with the atoms held. Those are the states that were stable in r²SCAN or might become so, and the hybrid hasn't tested any other charge. The valence-band top is the perfect cell's highest level, moved by r²SCAN's step from its k-point to the true top, and the gap of 3.5 eV is HSE06's by our DFT code. These values leave out spin–orbit coupling, which hardly changes the ground state's gap.", "The study in r²SCAN has these doubts. The closed shell at a charge of 0 came out unstable beside a stable open one, from whose structure it wasn't started. So a lower form or spin of it may have been missed, and its energy and levels aren't settled. With the Fermi level at the valence-band top, Sn on Sr's site and a distant vacancy of Sn together cost 1.7 eV less, so there this vacancy may turn into such a pair. By this method a hole also traps itself in the perfect crystal, by 0.37 eV, so no more than the rest of its depth binds it to the defect. The hybrid ran only on its structures, so a level beside a charge of 0 isn't settled here either.", "A hybrid can put a charge's structures and spins in another order than r²SCAN does, and tends to favour bonds between anions. So any other one that r²SCAN had relaxed was to be repeated too, if by r²SCAN's differences of energy it would come within 0.2 eV of being stable in HSE06, within 0.5 eV at a charge that HSE06 hadn't yet run, or within 0.8 eV where it has more such bonds than r²SCAN's choice. That added one run, at a charge of +2, but that changes none of the stable states.", "As the Fermi level rises through the gap, the defect's charge seems to go from +2 to +1, then −1, then −2. (+2/+1) lies 0.62 eV above the valence-band top and 2.91 eV below the conduction-band bottom. (+1/−1) isn't settled, and came out 0.95 eV above the valence-band top and 2.59 eV below the conduction-band bottom. It takes more than one electron at once (negative U), and there the charge 0 lies 0.38 eV higher. (−1/−2) lies 0.95 eV above the valence-band top and 2.59 eV below the conduction-band bottom.", "Counting from the valence-band top, the study from r²SCAN's energies, in the same gap, has (+2/+1) at 0.61 eV; (+1/−1) unsettled at 0.66 eV; (−1/−2) at 1.32 eV. That study's energy at a charge of −1 isn't plain r²SCAN's, whose self-interaction tends to spread a carrier. The trapped hole's energy is taken from its orbital, as calculated in the same structure without that carrier. Not all of that study's levels are settled.", "At a charge of −2, its 8 nearest O (at first 2.52 to 2.86 Å away) move about 0.15 Å outwards. At a charge of −1, with one unpaired electron and 78% of the atoms' spin on one O, its 8 nearest O (at first 2.52 to 2.86 Å away) move about 0.15 Å outwards. At a charge of +1, with one unpaired electron and 94% of the atoms' spin on two O, one O atom nearby moves 1.1 Å, and then has 1 O at 1.34 Å, while one other O atom moves 1.1 Å. At a charge of +2, with two unpaired electrons and 95% of the atoms' spin on two O, one O atom nearby moves 1.7 Å towards the site, and then has 1 O at 1.23 Å, while one other O atom moves 1.4 Å towards the site.", "At a charge of +2, HSE06 leaves a force of 2.0 eV/Å, net of any in the perfect cell, on an atom, so that state might gain up to some tenths of an eV by relaxing. With self-interaction taken out, the study in r²SCAN traps a hole 1.32 eV from the valence-band top, at a charge of −1. Methods can differ by half an eV or more on such a carrier, even on one structure.", "HSE06 often makes so wide a gap too narrow, by a few tenths of an eV or, in the widest, by over 2 eV, so levels may lie further from one edge or both than is given, and one just inside the true gap may be missed."]}, "run_times": {"this_property": ["Our DFT code, r²SCAN single point (20 atoms, 36 k-points): 25 s on 4 vCPUs (Intel Xeon Platinum 8259CL).", "Our DFT code, HSE06 single point (20 atoms, 32 k-points): 49 s on 16 vCPUs (AMD EPYC).", "Our DFT code, r²SCAN single point with band energies (20 atoms, 64 k-points, bands at 4 k-points): 11 s on 16 vCPUs (AMD EPYC).", "Our DFT code, r²SCAN DFPT Γ-point phonons, permittivity and Born charges with their ground state (20 atoms, 72 k-points, further k-points of its own for the field's response): 73 s on 16 vCPUs (Intel Xeon).", "pydefect, finite-size charge corrections, 57 runs: 2 to 6 s each on 4 vCPUs, summing to 2.5 min.", "Its runs, timed or not, include those on the perfect crystal, and the semilocal search for the defect's structures."]}}